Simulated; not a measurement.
{"formula": "CaCoRu2B2", "space_group": "Cmmm", "property": "magnetocrystalline anisotropy and orbital moments", "method": {"name": "r²SCAN with spin–orbit coupling, in the projected form, by second variation, summed by tetrahedra", "program": "dft", "known_error": "On 20 ferromagnetic metals in our tests, given their measured structures and orders, it had the measured easy direction for 16 and the anisotropy constant within a factor of two for 10, but another order can reverse its sign. r²SCAN has no unique form for spins that can tilt. On 60 random magnets with small cells, in the DFT code but with smearing, older PAW data and coarser k-meshes, the spin–orbit part in its multicollinear form, which we trust less, differed from the projected form's by a median of 21%, and had the other sign for 6. In the projected form, second variation came within 10% of self-consistent runs for 56 of the 58 of those that had both."}, "notes": ["The anisotropy is for 0 K, and includes the dipolar energy. We haven't tested the orbital moments against measurements.", "The remaining notes are on the crystal's structure and ground state.", "r²SCAN puts the magnetic metals Cr, Fe and Co too low in energy beside many of their compounds, so one that has been made can seem unstable, most of all where that element is among its competing phases.", "r²SCAN can give a metal moments that are too large, or that the real one lacks, and can choose the wrong order."], "structure": {"cell": {"a": 5.712, "b": 8.91, "c": 2.968}, "sites": [["Ca", "2a", 0, 0, 0], ["Co", "2c", 0.5, 0, 0.5], ["Ru", "4f", 0.25, 0.25, 0.5], ["B", "4i", 0, 0.3235, 0]], "relaxed_in": "r²SCAN", "starting_structure": "a calculated one, made by putting other elements into a structure from the Materials Project or the Crystallography Open Database and relaxing it with the learned potential PET-OMat"}, "values": {"anisotropy_constant_MJ_per_m3": 0.26, "anisotropy_energy_meV_per_magnetic_atom": 0.12, "easy_axis": "c", "hard_axis": "b", "direction_is_clear_of_the_k_point_error": true, "orbital_moments_μB": {"spins along c": {"Co": 0.061, "B": 0.0}, "spins along a": {"Co": 0.063, "B": -0.003}}}, "ground_state": {"method": "r²SCAN", "program": "dft", "energy_above_hull_meV_per_atom": 60, "magnetic_order": "antiferromagnetic"}, "notes_on_the_results": {"notes": ["In the calculated order, spins are parallel out to 2.97 Å, and opposed in all of the Co–Co pairs at 5.29 Å and in none at 5.71 Å. The real crystal's pattern can be another.", "Spin–orbit coupling is added to the collinear state by second variation. In r²SCAN the spin moments within atomic spheres are Co ±1.61 μB.", "The easiest direction is c. Spins along a cost 0.121 meV per magnetic atom more, and along b, the hardest, 0.297. The barrier between the first two is K = 0.258 MJ/m³, to within about 0.046 from the k-points and how they are summed.", "In meV per magnetic atom, the energy along a less that along c is made of +0.082 from spin–orbit coupling in second variation with smearing, +0.028 from removing the smearing and +0.011 from the dipolar fields between the atoms (without a sample's shape). Half the change in each element's spin–orbit energy is Ca +0.001, Co −0.009, Ru +0.091, B +0.000. That splits what two elements cause together equally between them, and would add up to the first part if second order were exact.", "Orbital moments are means over a site's atoms, projected on orthogonalised (Löwdin) atomic orbitals, in second variation, and positive where parallel to the atom's spin.", "The dipolar part is summed over the spin density of the run without spin–orbit coupling. It leaves out each atom's field on itself, taking an atom to be all the points that lie nearest to it. With touching spheres as the atoms, it would be +0.009 meV per magnetic atom, in place of +0.011.", "In its projected form, r²SCAN sees the spin density only along the direction that is being tested, so a tilt of the spins away from that direction has no exchange field.", "The finest k-mesh has 3,024 points. The directions' energies are summed on it by tetrahedra, which have no smearing but converge more slowly with the k-mesh. The density, the spin and orbital moments and the elements' shares have a Gaussian smearing of 0.1 eV. The PAW data and the cutoff, of 561 eV, are the defaults of the DFT code.", "The remaining notes are on the crystal's structure and ground state.", "Against the structure on which the magnetic orders were first compared, the lowest one's relaxation shifts atoms by up to 0.05 Å."]}, "run_times": {"this_property": ["r²SCAN single point (12 atoms, 378 k-points, spin-polarised): 60 s on 4 vCPUs (Intel Xeon).", "NumPy and SciPy, dipolar sum over the spin density: 8 s on 4 vCPUs (Intel Xeon).", "r²SCAN single point with force-theorem magnetic anisotropy, continued from the converged state (12 atoms, 378 k-points, 3,024-point k-mesh for the non-self-consistent bands, spin-polarised): 9.0 min on 4 vCPUs (Intel Xeon).", "Together these used 41 vCPU-minutes."]}}